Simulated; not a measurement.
{"step": "COOH* → CO2* + H*", "covered_by": "O*, 12 in the cell, or 11.8 a nm²", "face": "Ru(0001)", "about": "Part of a network of reactions for the thermal atomic layer deposition of Ru on itself. The slab was cut from the crystal at rev-vdW-DF2's lattice (a = 2.711, c = 4.276 Å), and is 6.4 Å thick, with its lowest 50% of atoms held. In rev-vdW-DF2's tests of this slab with Cl, CO and an adatom, a finer k-mesh than the energies' moved an energy of adsorption by up to 0.01 eV (0.5%), a wider cell (where the site was the same) by 0.01 eV (0.6%), and more held layers by 0.07 eV (3.3%), where the percentages are of those energies' mean size.", "method": "Plane-wave PAW DFT in our DFT code. rev-vdW-DF2 made the structures and vibrations, from starts that learned potentials proposed, and r²SCAN+rVV10, optB88-vdW and RPBE are single points on those structures. optB88-vdW is close kin to rev-vdW-DF2, so their agreement shows little. RPBE has no dispersion, so it binds large fragments too weakly, to the slab and to each other. A star marks what is adsorbed. Energies are electronic, with no zero-point energy unless they say so. PET-MAD ran with D3 dispersion. The slab is Ru64, with its lowest 32 atoms held, in a cell of 1.02 nm² by 25 Å, with a dipole correction. Its k-mesh is 2×2 shifted for structures and 3×3 shifted for energies, which are extrapolated from a Gaussian smearing of 0.2 eV. Each energy had a search for lower electronic states. rev-vdW-DF2's also tested for a magnet, and the other methods have spin only where it found one. In a bond or a structure the slab's atoms are marked (s) and the layer's (l), and z is from the slab's highest atom under the layer alone. Atoms count as bonded within 1.22 times the sum of their covalent radii plus 0.1 Å, and hollows of different stacking aren't told apart. Wavenumbers are with the slab held still, so by the reduced mass the stretch of a bond to one of its atoms is too low, by up to about half where that atom is much the lighter. The layer is held still too, so the stretch of a heavy atom's bond to one of its light atoms can be several times too low. The layer's copies are spectators, and whatever the equation names is added to them. Every structure has that same count, which stay whole on the slab but are arranged anew, and its energy is taken against the layer alone, as its own search arranged it, which needn't be the lowest way. What is added can squeeze the spectators into the rest of a small cell, which can cost more than on a wide face at this coverage. Only a metal atom that is added, bare or in a complex, may bond to spectators, and not if one of its ligands is their like. Any other bond to one counts as another species, and so as another step. Whether such a layer would form, or last at a process's temperature, isn't tested here. Each reactant and product is at its lowest found, in a cell of its own with the whole layer.", "the_layer_alone_in_rev-vdW-DF2": {"copies_by_their_bonds": {"O to 3 Ru": 12}}, "search": "The learned potential PET-MAD began 18 scans and 40 guesses with the bonds half made, tried tops in 112 further arrangements of the spectators, and refined the lowest. DFT tried 3 of its lowest paths, and a lower one may exist. Moves between sites, of the spectators too, are taken to be faster than the step.", "known_errors": ["Against 15 barriers of small molecules on Ru, Rh, Ir and NiAl, derived from measurements (three are those of functionals that match molecular beams, one of them RPBE), the mean absolute error was 0.41 eV (46% of the mean size) in rev-vdW-DF2, 0.50 (55%) in r²SCAN+rVV10, 0.35 (39%) in optB88-vdW and 0.16 (18%) in RPBE. On average rev-vdW-DF2 put the 7 from the gas 0.56 eV (77%) too low, the 5 splittings on the surface 0.29 eV (31%) too low and the 3 recombinations 0.28 eV (22%) too high. In rev-vdW-DF2, 29 differences between them of over 0.2 eV (0.87 on average) were 58% off, and 86% had the right sign. So rev-vdW-DF2 missed our pass mark (0.2 eV and 25%, with differences under 50% off and 85% right in sign). RPBE met it. Trends between faces are barely tested. No measured case had a halogen, a precursor or a large ligand, or was on Mo or a silicide.", "That check is of clean faces. Among spectators only two values were checked, water's binding among O on Ru and CO's barrier to burning among O on Rh (with 0.44 of a layer, against the measured 0.5), and the mean absolute error was 0.18 eV (20% of the mean size) in rev-vdW-DF2, 0.33 (37%) in r²SCAN+rVV10, 0.18 (21%) in optB88-vdW and 0.27 (30%) in RPBE. These are too few for a pass.", "A lower arrangement may exist. A fragment that is no step's reactant has seldom had such a start.", "Of 161 random states and tops on covered faces, a search twice as long from another seed found one lower by over 0.1 eV for 29 (18%), by 1.12 eV at most, and only a higher one for 25. It found one for 1 of the 2 that had none.", "In 14 random cases with no spin in the narrower cells, VASP's r²SCAN+rVV10 gave the saddles' heights over their two ends within 0.008 eV of this program's on average (1.0% of their mean size), and 0.04 eV at worst."], "outcome": "The top is a saddle that was converged on DFT's forces, with a negative curvature along its mode. DFT relaxations from its two sides gave the structures before and after it. Those could stop at 0.05 eV/Å, so either may be a shelf and no true minimum.", "top_above_the_reactants_eV": {"covered": {"rev-vdW-DF2": 1.42, "r²SCAN+rVV10": 1.55, "optB88-vdW": 1.47, "RPBE": 1.5, "range": "0.13 eV, 9% of their mean size (0.13 eV without RPBE)"}, "clean": {"rev-vdW-DF2": 0.95, "r²SCAN+rVV10": 0.98, "optB88-vdW": 1.03, "RPBE": 1.15}}, "top_above_the_products_eV": {"covered": {"rev-vdW-DF2": 1.62, "r²SCAN+rVV10": 1.61, "optB88-vdW": 1.71, "RPBE": 2.23, "range": "0.62 eV, 35% of their mean size (0.10 eV without RPBE)"}, "clean": {"rev-vdW-DF2": 1.11, "r²SCAN+rVV10": 1.23, "optB88-vdW": 1.12, "RPBE": 1.11}}, "reaction_energy_eV": {"covered": {"rev-vdW-DF2": -0.19, "r²SCAN+rVV10": -0.06, "optB88-vdW": -0.24, "RPBE": -0.72, "range": "0.66 eV, 218% of their mean size (0.18 eV without RPBE)", "signs": "agree"}, "clean": {"rev-vdW-DF2": -0.15, "r²SCAN+rVV10": -0.25, "optB88-vdW": -0.09, "RPBE": 0.04}}, "rise_of_the_top_from_the_clean_face_eV": {"rev-vdW-DF2": 1.28, "r²SCAN+rVV10": 1.31, "optB88-vdW": 1.24, "RPBE": 1.34, "range": "0.10 eV, 8% of their mean size (0.07 eV without RPBE)", "signs": "agree"}, "rates": {"about": "By transition-state theory, at kT/h over the highest in free energy of the top and the two sides, with no tunnelling, diffusion or count of equivalent paths. Where two fragments meet, a constant is per site, and is to be multiplied by both coverages. The adsorbate's atoms vibrate harmonically on a rigid slab, with imaginary modes and those under 50 cm⁻¹ raised to that, which understates the entropy of what is loosely bound. They leave out the layer's own vibrations and the entropy of its arrangements.", "°C": [200, 300, 400], "forward": {"rev-vdW-DF2_zero_point_change_to_the_top_eV": -0.2, "rev-vdW-DF2_prefactor_over_the_top_at_300_°C_per_s": "4.6e+12", "log10_rate_constant_per_s": {"rev-vdW-DF2": [-0.4, 1.9, 3.6], "r²SCAN+rVV10": [-1.8, 0.8, 2.6], "optB88-vdW": [-0.9, 1.6, 3.3], "RPBE": [-1.2, 1.2, 3.0], "range": [1.4, 1.1, 1.0], "range_without_RPBE": [1.4, 1.1, 1.0]}}, "backward": {"rev-vdW-DF2_zero_point_change_to_the_top_eV": -0.06, "rev-vdW-DF2_prefactor_over_the_top_at_300_°C_per_s": "3.1e+10", "log10_rate_constant_per_s": {"rev-vdW-DF2": [-6.1, -3.2, -1.2], "r²SCAN+rVV10": [-6.0, -3.1, -1.1], "optB88-vdW": [-7.1, -4.1, -1.9], "RPBE": [-12.6, -8.6, -5.8], "range": [6.6, 5.5, 4.7], "range_without_RPBE": [1.1, 1.0, 0.8]}}}, "in_rev-vdW-DF2": {"apart": {"COOH*": "O to 1 Ru; C to 1 Ru", "H*": "H to 3 Ru", "CO2*": "it lies clear of the slab"}, "along_the_path": {"before": {"eV_against_the_top_on_the_structures_mesh": -1.42, "parting_O3–H4_Å": 0.99, "bonded": "O to 1 Ru; C to 1 Ru"}, "top": {"eV_against_the_top_on_the_structures_mesh": 0.0, "parting_O3–H4_Å": 1.53, "bonded": "O to 1 Ru; C to 1 Ru; H to 1 Ru"}, "after": {"eV_against_the_top_on_the_structures_mesh": -1.1, "parting_O3–H4_Å": 4.03, "bonded": "H to 3 Ru"}}, "at_the_top": {"bonds_to_the_slab_Å": {"O1–Ru(s)": [2.13], "C2–Ru(s)": [2.17], "H4–Ru(s)": [1.73]}, "own_bonds_Å": {"O1–C2": 1.27, "C2–O3": 1.24}, "bader_charge_e": -0.39, "bader_charges_e": {"O1": -1.03, "C2": 1.46, "O3": -1.01, "H4": 0.19}, "work_function_eV": {"the_layer_alone": 6.48, "with_it": 6.78}, "wavenumbers_cm-1": "694i 144 149 226 321 449 467 709 824 948 1155 1638", "to_the_nearest_spectators_Å": ["H4–O(l) 2.26", "H4–O(l) 2.31", "C2–O(l) 2.77"], "structure_Å": "O1 0.00 0.00 1.96; C2 0.98 -0.80 1.82; O3 1.89 -1.10 2.61; H4 2.84 -1.56 1.50; Ru(s) -0.29 0.29 -0.13; Ru(s) 1.03 -1.92 -0.03; Ru(s) 3.72 -2.03 0.08; O(l) 3.75 -3.62 1.25; O(l) 5.12 -1.25 1.25; O(l) 1.03 -3.50 1.19"}}, "notes": ["CO2* is bound differently on the clean face (O to 1 Ru (×2); C to 3 Ru), so the two faces' values are of unlike states."], "run_times": ["a search for a fragment's layers with the learned potential PET-MAD (82 atoms): 707 s on 16 vCPUs (AMD EPYC).", "anneals by molecular dynamics, and relaxations with a learned potential, and not DFT (76 atoms): 113 s on one shared H100.", "relaxations with a learned potential, and not DFT (76 atoms): 1 s on one shared H100.", "rev-vdW-DF2 relaxation of a slab in our DFT code, 4 runs (76 atoms): 34 to 38 s each on 16 vCPUs (AMD EPYC).", "rev-vdW-DF2 single point on a slab in our DFT code, with a search for lower electronic states, 4 runs (76 to 80 atoms): 18 to 659 s each on 16 vCPUs (AMD EPYC, Intel Xeon).", "a search for a fragment's poses with the learned potential PET-MAD (68 atoms): 152 s on 16 vCPUs (AMD EPYC).", "a search for a step's saddles with the learned potential PET-MAD, 2 runs (68 to 80 atoms): 830 to 1,092 s each on 16 vCPUs (AMD EPYC, Intel Xeon).", "a search for a fragment's poses among spectators with the learned potential PET-MAD (80 atoms): 172 s on 16 vCPUs (AMD EPYC).", "rev-vdW-DF2 search for a saddle and its ends in our DFT code, with the learned potential PET-MAD choosing the steps (80 atoms): 966 s on 16 vCPUs (AMD EPYC).", "r²SCAN+rVV10 single point on a slab in our DFT code, with a search for lower electronic states, 2 runs (76 to 80 atoms): 155 to 452 s each on 16 vCPUs (AMD EPYC, Intel Xeon).", "optB88-vdW single point on a slab in our DFT code, with a search for lower electronic states, 2 runs (76 to 80 atoms): 52 to 57 s each on 16 vCPUs (AMD EPYC).", "RPBE single point on a slab in our DFT code, with a search for lower electronic states, 2 runs (76 to 80 atoms): 37 to 62 s each on 16 vCPUs (AMD EPYC).", "rev-vdW-DF2 force constants of an adsorbate by finite differences in our DFT code (80 atoms): 346 s on 16 vCPUs (AMD EPYC)."]}